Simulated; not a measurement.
{"formula": "Rb2UOS3", "space_group": "Immm", "property": "spin–orbit splittings at the band edges", "method": {"name": "r²SCAN with spin–orbit coupling", "program": "dft", "known_error": "In our tests on 11 semiconductors with no atom heavier than tellurium, r²SCAN's split-off energies were typically 5% under the measured ones (in Carrier and Wei, arXiv:cond-mat/0403409), while its gaps are usually too narrow, and its spin splittings have had only one test against measurement (Sakano et al., arXiv:1205.3005)."}, "notes": ["The bands, and so the gap, were made self-consistent with spin–orbit coupling, with no atom moved.", "The crystal has an inversion, which with time reversal keeps every level twofold, so no band's spins are split.", "Coordinates of k are in the reciprocal axes of the conventional cell.", "The remaining notes are on the crystal's structure and ground state.", "With spin–orbit coupling a gap in r²SCAN+rVV10 is usually too narrow, so it needn't be nearer the real one than the gap without."], "caution": "The crystal's structure or ground state is in some doubt; see the notes after the results.", "values": {"r²SCAN_gap_without_the_coupling_eV": 0.93, "r²SCAN_gap_with_the_coupling_eV": 0.58, "valence_top_at": "zone-boundary point k = (0.5, 0.5, 0)", "conduction_bottom_at": "zone-boundary point k = (0.5, 0.5, 0)", "valence_spin_splitting_meV": 0, "valence_spin_splitting_coefficient_α_eV_Å": 0, "conduction_spin_splitting_meV": 0, "conduction_spin_splitting_coefficient_α_eV_Å": 0}, "structure": {"cell": {"a": 4.182, "b": 5.269, "c": 16.97}, "sites": [["Rb", "4i", 0, 0, 0.3444], ["U", "2a", 0, 0, 0], ["O", "2b", 0, 0.5, 0.5], ["S", "2d", 0.5, 0, 0.5], ["S", "4i", 0, 0, 0.1462]], "relaxed_in": "r²SCAN+rVV10", "starting_structure": "a calculated one from the Alexandria database"}, "ground_state": {"method": "r²SCAN+rVV10", "program": "dft", "energy_above_hull_meV_per_atom": 44, "magnetic_order": "none"}, "notes_on_the_results": {"notes": ["Without the coupling, neither edge is a threefold level that lies clear of the other bands, so no split-off energy is given.", "The remaining notes are on the crystal's structure and ground state.", "At its size, the gap in r²SCAN+rVV10 is typically 20 to 40% too narrow, by our tests, and can be under half the real one."]}, "run_times": {"this_property": ["r²SCAN single point, 2 runs (7 atoms): 6 s (64 k-points) and 21 s (240 k-points) on 4 vCPUs.", "r²SCAN single point with band energies, 2 runs (7 atoms, 120 k-points): 16 s (bands at 5 k-points) and 25 s (bands at 121 k-points) on 4 vCPUs (Intel Xeon).", "r²SCAN+SOC single point with band energies (7 atoms, 80 k-points, with a search for the band edges over many further k-points): 5 s on 16 vCPUs (AMD EPYC).", "Together these used 5.9 vCPU-minutes."]}}